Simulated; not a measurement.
{"material": "amorphous Al₀.₅Ta₀.₅O₁.₄₅N₀.₃₆ on InP", "family": "amorphous insulators on silicon, germanium and other cubic channels", "design": {"channel": "InP", "host": "Al", "guest": "Ta", "share": 0.5, "nitrogen": 0.2}, "what": "one periodic stack of amorphous Al₀.₅Ta₀.₅O₁.₄₅N₀.₃₆ and InP(001), with two interfaces", "formula": "Al27In48Ta27N22O87P40", "method": "A stack is periodic, with two abrupt interfaces on InP(001), and has no native oxide, interlayer, hydrogen or fixed charge. Both of the channel's faces end in In. The insulator has just enough extra anions to take the electrons of the faces' cut bonds. The insulator was melted and quenched between the faces by the learned potential PET-MAD, with every mass set to 25 u, under restraints that keep the channel whole, its back bonds free of anions, the anions apart and the film unpolarised. Then r²SCAN relaxed it for up to about eight steps at one k-point, with the channel's inner planes held, and lined up the two sides by the potentials at their atoms. The insulator's edges are medians over 6 cells of the glass alone, which PET-MAD quenched and r²SCAN relaxed. They are from PBE0 with 1/ε∞ of exact exchange, in one snapshot of PET-MAD's zero-point and 300 K vibrations. The channel's edges are HSE06's at r²SCAN's lattice, with the valence edge raised as spin–orbit coupling raises r²SCAN's. The code is our DFT code, but for the channel's lattice and spin–orbit shift and the glass's ε∞, which are VASP's.", "check_against_measurements": {"summary": "This method failed its check, against internal photoemission from one group on 12 channels and photoemission from seven groups on silicon. Between channels, a change in the insulator's conduction edge over the channel's valence edge was 0.68 eV off (root mean square), where 0.5 was allowed and predicting no change gives 0.70. A change of insulator was 0.69 eV off for electrons, against 0.64, and 0.87 for holes, against 0.92. Without silica, both were about twice as far off as predicting no change. Against internal photoemission, the conduction edges of insulators other than silica lay 0.5 eV too low on silicon, on average, and 0.5 eV too high on germanium. Barriers for holes were 0.7 eV too high on average, and Al₂O₃'s and HfO₂'s on silicon 0.9 to 2.3 eV too high. Nine of the alloy channels weren't compared, SiGe among them. The channel's gap, which the barrier for electrons subtracts, is unchecked, as are the density, the permittivity and the bonds.", "properties": {}}, "caveats": ["The potential feels no long-range field, and it sets where the ions near the interface end up, and so the interface's dipole. Melting eight pairs again in r²SCAN moved their mean barriers by up to 0.7 eV, and the standard errors leave that out.", "A stack has a gap if r²SCAN gives it over 0.3 eV at its one k-point. The others are averaged in, and the mean is unsound if they are the majority.", "By our own rule, a cell is partly crystallised if its cations' strongest Bragg peak is over half a perfect crystal's. Glassy ones have 0.15 to 0.4 of it, and some lie between.", "The hybrid's gaps of these glasses can miss those of real films by about 2 eV either way. Silica's is 9.9 eV against a measured 8.9 (Afanas'ev and Stesmans, 2000)."], "against_photoemission": "This very pair wasn't compared. In the check's Al₂O₃ on InP, the insulator's conduction edge over the channel's valence edge is within 0.1 eV of one group's measured value, and the barrier for holes is 1.08 eV above what follows from that group's gap of the insulator. Nitrogen moves the valence edge, and this design may miss by another amount.", "this_stack": {"electron_barrier_ev": 1.835, "hole_barrier_ev": 1.603, "r2scan_gap_at_one_k_point_ev": 1.756}, "mean_of_all_stacks": {"electron_barrier_ev": 1.819, "hole_barrier_ev": 1.62, "percent_with_a_gap": 100.0}, "partly_crystallised": false, "strongest_bragg_peak_of_the_cations": 0.288, "mean_atom_of_the_channel_faces": {"bonds_to_insulator_anions": 2.25, "bonds_to_insulator_cations": 0.312, "bonds_along_the_face": 0.0, "share_with_under_four_bonds": 0.062}, "largest_force_left_ev_angstrom": 0.134, "quench_ps": 13.8, "structure_from_learned_potential": {"lattice_angstrom": [[11.81, 0.0, 0.0], [0.0, 11.81, 0.0], [0.0, 0.0, 32.821]], "sites_fractional": [["In", 0.9703, 0.003, 0.4411], ["In", 0.3035, 0.2584, 0.458], ["In", 0.0081, 0.4917, 0.4371], ["In", 0.2653, 0.7934, 0.453], ["In", 0.4848, 0.9871, 0.4423], ["In", 0.7474, 0.2893, 0.4544], ["In", 0.4582, 0.4881, 0.4454], ["In", 0.7725, 0.75, 0.4503], ["P", 0.1455, 0.3601, 0.4061], ["P", 0.3756, 0.129, 0.4016], ["P", 0.1204, 0.8824, 0.4058], ["P", 0.3679, 0.644, 0.4054], ["P", 0.6143, 0.3875, 0.4049], ["P", 0.8518, 0.1457, 0.4049], ["P", 0.6268, 0.8619, 0.4068], ["P", 0.8776, 0.6277, 0.4003], ["In", 0.0028, 0.2502, 0.3614], ["In", 0.2469, 0.0033, 0.3595], ["In", 0.0053, 0.7535, 0.3588], ["In", 0.2488, 0.5022, 0.3606], ["In", 0.5031, 0.252, 0.3588], ["In", 0.7445, 0.9998, 0.3609], ["In", 0.5017, 0.7482, 0.3587], ["In", 0.7475, 0.5005, 0.3591], ["P", 0.125, 0.125, 0.3148], ["P", 0.375, 0.375, 0.3148], ["P", 0.125, 0.625, 0.3148], ["P", 0.375, 0.875, 0.3148], ["P", 0.625, 0.125, 0.3148], ["P", 0.875, 0.375, 0.3148], ["P", 0.625, 0.625, 0.3148], ["P", 0.875, 0.875, 0.3148], ["In", 0.0, 0.0, 0.2699], ["In", 0.25, 0.25, 0.2699], ["In", 0.0, 0.5, 0.2699], ["In", 0.25, 0.75, 0.2699], ["In", 0.5, 0.0, 0.2699], ["In", 0.75, 0.25, 0.2699], ["In", 0.5, 0.5, 0.2699], ["In", 0.75, 0.75, 0.2699], ["P", 0.125, 0.375, 0.2249], ["P", 0.375, 0.125, 0.2249], ["P", 0.125, 0.875, 0.2249], ["P", 0.375, 0.625, 0.2249], ["P", 0.625, 0.375, 0.2249], ["P", 0.875, 0.125, 0.2249], ["P", 0.625, 0.875, 0.2249], ["P", 0.875, 0.625, 0.2249], ["In", 0.0, 0.25, 0.1799], ["In", 0.25, 0.0, 0.1799], ["In", 0.0, 0.75, 0.1799], ["In", 0.25, 0.5, 0.1799], ["In", 0.5, 0.25, 0.1799], ["In", 0.75, 0.0, 0.1799], ["In", 0.5, 0.75, 0.1799], ["In", 0.75, 0.5, 0.1799], ["P", 0.125, 0.125, 0.1349], ["P", 0.375, 0.375, 0.1349], ["P", 0.125, 0.625, 0.1349], ["P", 0.375, 0.875, 0.1349], ["P", 0.625, 0.125, 0.1349], ["P", 0.875, 0.375, 0.1349], ["P", 0.625, 0.625, 0.1349], ["P", 0.875, 0.875, 0.1349], ["In", 0.0026, 0.9964, 0.0885], ["In", 0.2488, 0.2519, 0.0893], ["In", 0.0077, 0.4967, 0.0895], ["In", 0.2529, 0.7453, 0.0882], ["In", 0.5059, 0.9976, 0.0915], ["In", 0.7499, 0.2511, 0.0903], ["In", 0.4988, 0.5038, 0.0895], ["In", 0.7503, 0.7531, 0.0905], ["P", 0.1377, 0.3822, 0.0416], ["P", 0.389, 0.1324, 0.0488], ["P", 0.1282, 0.8704, 0.0412], ["P", 0.3859, 0.6317, 0.0417], ["P", 0.6342, 0.3871, 0.0461], ["P", 0.8735, 0.1233, 0.0464], ["P", 0.6388, 0.8884, 0.0458], ["P", 0.8843, 0.6329, 0.0465], ["In", 0.9979, 0.2528, 0.0061], ["In", 0.281, 0.9901, 0.008], ["In", 0.0145, 0.7307, 0.9962], ["In", 0.2779, 0.496, 0.9935], ["In", 0.5074, 0.2604, 0.0035], ["In", 0.7378, 0.0288, 0.9955], ["In", 0.5264, 0.7583, 0.0001], ["In", 0.7833, 0.4941, 0.0035], ["N", 0.4116, 0.1812, 0.6488], ["O", 0.18, 0.7583, 0.9093], ["O", 0.6337, 0.1887, 0.5894], ["N", 0.4479, 0.5283, 0.6446], ["O", 0.8598, 0.8843, 0.4736], ["O", 0.3208, 0.963, 0.7344], ["Ta", 0.175, 0.6968, 0.6178], ["N", 0.2914, 0.6982, 0.5077], ["O", 0.0892, 0.9397, 0.7153], ["N", 0.6861, 0.2733, 0.5151], ["O", 0.737, 0.0325, 0.5343], ["Al", 0.8029, 0.3542, 0.9306], ["Al", 0.0809, 0.4121, 0.5481], ["O", 0.0654, 0.7788, 0.5198], ["O", 0.7712, 0.8315, 0.5556], ["Al", 0.7466, 0.1614, 0.8304], ["Ta", 0.8386, 0.2939, 0.741], ["Al", 0.2706, 0.9426, 0.6098], ["Ta", 0.1589, 0.3737, 0.8089], ["Al", 0.324, 0.0126, 0.5313], ["Ta", 0.017, 0.8126, 0.7955], ["O", 0.9579, 0.056, 0.5046], ["Al", 0.0791, 0.8849, 0.5579], ["Ta", 0.9121, 0.0891, 0.9138], ["O", 0.0023, 0.5149, 0.5168], ["Ta", 0.314, 0.5557, 0.675], ["O", 0.4486, 0.5606, 0.5555], ["Al", 0.5315, 0.4947, 0.8441], ["N", 0.9667, 0.7035, 0.7549], ["Al", 0.1583, 0.6183, 0.9252], ["Al", 0.9812, 0.0349, 0.7315], ["O", 0.1922, 0.3368, 0.7535], ["O", 0.0191, 0.4399, 0.8244], ["O", 0.4455, 0.1258, 0.7274], ["O", 0.2471, 0.273, 0.9238], ["O", 0.2656, 0.5157, 0.9244], ["O", 0.4173, 0.8893, 0.9776], ["Al", 0.3456, 0.0788, 0.6902], ["O", 0.8015, 0.8047, 0.6401], ["O", 0.9096, 0.7254, 0.9404], ["Ta", 0.7347, 0.9528, 0.6808], ["N", 0.8282, 0.2832, 0.6059], ["N", 0.1427, 0.8549, 0.6078], ["O", 0.9691, 0.9936, 0.7833], ["O", 0.5383, 0.0542, 0.9126], ["O", 0.1629, 0.9808, 0.5291], ["O", 0.8526, 0.4322, 0.4659], ["Ta", 0.8184, 0.4264, 0.8283], ["Ta", 0.835, 0.6179, 0.748], ["O", 0.0759, 0.2763, 0.5274], ["O", 0.0864, 0.7055, 0.8323], ["N", 0.3804, 0.3257, 0.5831], ["O", 0.2103, 0.1538, 0.6936], ["Al", 0.7945, 0.8213, 0.9325], ["O", 0.2734, 0.7298, 0.6761], ["O", 0.8686, 0.3542, 0.98], ["O", 0.7312, 0.7568, 0.8865], ["N", 0.7785, 0.025, 0.6275], ["N", 0.718, 0.6956, 0.7837], ["Al", 0.8267, 0.8988, 0.5995], ["O", 0.0083, 0.1997, 0.9439], ["N", 0.6607, 0.0938, 0.6886], ["O", 0.4539, 0.5273, 0.8], ["O", 0.7691, 0.651, 0.6976], ["O", 0.0899, 0.6351, 0.5768], ["O", 0.3299, 0.9388, 0.8759], ["O", 0.8196, 0.2921, 0.6815], ["O", 0.86, 0.9672, 0.7125], ["O", 0.2983, 0.0403, 0.9442], ["Al", 0.3591, 0.4334, 0.5412], ["O", 0.6514, 0.2015, 0.8659], ["Ta", 0.4347, 0.3426, 0.6378], ["Al", 0.6043, 0.7056, 0.9149], ["O", 0.8294, 0.2689, 0.8045], ["Ta", 0.7221, 0.1788, 0.639], ["Al", 0.5385, 0.5514, 0.5999], ["O", 0.1073, 0.1391, 0.4524], ["O", 0.8532, 0.5333, 0.6376], ["O", 0.358, 0.8842, 0.5667], ["N", 0.1357, 0.9226, 0.8231], ["O", 0.4625, 0.0923, 0.5493], ["O", 0.7965, 0.47, 0.5529], ["Ta", 0.6161, 0.1262, 0.5283], ["Ta", 0.1345, 0.6369, 0.516], ["O", 0.6876, 0.2501, 0.7467], ["O", 0.2112, 0.5275, 0.7973], ["N", 0.8399, 0.9673, 0.9428], ["O", 0.0277, 0.4043, 0.5972], ["Al", 0.7699, 0.6583, 0.6429], ["N", 0.3934, 0.3858, 0.4887], ["O", 0.5952, 0.4162, 0.5942], ["O", 0.6285, 0.842, 0.7043], ["Al", 0.0186, 0.5793, 0.8454], ["N", 0.8919, 0.0786, 0.8538], ["Ta", 0.3149, 0.6525, 0.7869], ["Ta", 0.5331, 0.4626, 0.9333], ["Ta", 0.0606, 0.0677, 0.837], ["O", 0.6226, 0.1528, 0.9737], ["N", 0.852, 0.4531, 0.76], ["N", 0.8618, 0.5878, 0.8501], ["Al", 0.8887, 0.5991, 0.9098], ["N", 0.0863, 0.06, 0.8946], ["Al", 0.8518, 0.5222, 0.5086], ["Ta", 0.5972, 0.7261, 0.7438], ["O", 0.794, 0.5156, 0.9378], ["O", 0.5745, 0.5824, 0.8844], ["O", 0.1501, 0.1275, 0.9941], ["N", 0.8815, 0.8315, 0.8256], ["N", 0.3251, 0.7166, 0.8379], ["Al", 0.8403, 0.9739, 0.813], ["O", 0.5512, 0.7504, 0.5318], ["O", 0.6638, 0.4427, 0.8264], ["O", 0.1133, 0.2078, 0.8172], ["Ta", 0.2277, 0.8249, 0.8602], ["O", 0.5981, 0.2982, 0.66], ["Al", 0.3865, 0.1678, 0.5907], ["Ta", 0.558, 0.2209, 0.7118], ["Ta", 0.1755, 0.3035, 0.6983], ["Ta", 0.4328, 0.9437, 0.9209], ["O", 0.3046, 0.9541, 0.6611], ["Al", 0.8554, 0.9472, 0.5229], ["O", 0.3657, 0.9262, 0.4841], ["O", 0.6451, 0.3475, 0.9323], ["O", 0.8487, 0.3688, 0.8793], ["N", 0.2914, 0.3846, 0.6716], ["O", 0.9577, 0.1832, 0.736], ["O", 0.0372, 0.5664, 0.8991], ["O", 0.7948, 0.1948, 0.9255], ["O", 0.4991, 0.8078, 0.9064], ["Ta", 0.9208, 0.3912, 0.6373], ["O", 0.5821, 0.0982, 0.4744], ["O", 0.9438, 0.9354, 0.5688], ["Ta", 0.2294, 0.8637, 0.7112], ["O", 0.2747, 0.0738, 0.5851], ["O", 0.7226, 0.0449, 0.7992], ["O", 0.6613, 0.646, 0.5997], ["O", 0.5749, 0.581, 0.7251], ["O", 0.6715, 0.7813, 0.9586], ["Ta", 0.1727, 0.1422, 0.9375], ["Al", 0.6377, 0.1754, 0.9178], ["O", 0.2122, 0.4817, 0.5385], ["Al", 0.6883, 0.7135, 0.5483], ["O", 0.1603, 0.566, 0.6532], ["O", 0.1348, 0.6162, 0.9776], ["O", 0.2177, 0.7563, 0.7571], ["O", 0.5516, 0.6082, 0.9584], ["O", 0.7626, 0.6463, 0.5051], ["Al", 0.4783, 0.4893, 0.7484], ["Al", 0.31, 0.3904, 0.9002], ["O", 0.0339, 0.3546, 0.6783], ["O", 0.4537, 0.4125, 0.8827], ["O", 0.349, 0.5548, 0.7316], ["O", 0.2569, 0.3653, 0.8511], ["Al", 0.7822, 0.7181, 0.837], ["O", 0.2737, 0.1463, 0.5068], ["O", 0.3215, 0.6849, 0.5977], ["Ta", 0.1054, 0.1304, 0.5077], ["N", 0.4245, 0.3946, 0.9681], ["Ta", 0.7152, 0.3436, 0.5677], ["Ta", 0.3985, 0.7317, 0.5479], ["O", 0.4567, 0.7441, 0.7663], ["O", 0.1172, 0.6201, 0.4597], ["O", 0.4869, 0.3548, 0.7311]]}, "structure_after_r2scan": {"lattice_angstrom": [[11.81, 0.0, 0.0], [0.0, 11.81, 0.0], [0.0, 0.0, 32.821]], "sites_fractional": [["In", 0.9607, 0.9937, 0.442], ["In", 0.2944, 0.249, 0.458], ["In", 0.9972, 0.4787, 0.4378], ["In", 0.2585, 0.7829, 0.4531], ["In", 0.479, 0.9805, 0.4417], ["In", 0.7371, 0.2776, 0.4556], ["In", 0.4524, 0.4816, 0.446], ["In", 0.7652, 0.7384, 0.4518], ["P", 0.1405, 0.3535, 0.4064], ["P", 0.37, 0.123, 0.4012], ["P", 0.114, 0.8766, 0.4067], ["P", 0.3641, 0.6389, 0.4056], ["P", 0.6095, 0.382, 0.4056], ["P", 0.8464, 0.14, 0.4055], ["P", 0.6239, 0.8563, 0.4077], ["P", 0.8725, 0.6205, 0.401], ["In", 0.9983, 0.2449, 0.3617], ["In", 0.2406, 0.9971, 0.3598], ["In", 0.0003, 0.748, 0.3594], ["In", 0.2437, 0.4977, 0.3612], ["In", 0.4989, 0.2476, 0.359], ["In", 0.7407, 0.9953, 0.3611], ["In", 0.4984, 0.7448, 0.3589], ["In", 0.7425, 0.4954, 0.3592], ["P", 0.125, 0.125, 0.3148], ["P", 0.375, 0.375, 0.3148], ["P", 0.125, 0.625, 0.3148], ["P", 0.375, 0.875, 0.3148], ["P", 0.625, 0.125, 0.3148], ["P", 0.875, 0.375, 0.3148], ["P", 0.625, 0.625, 0.3148], ["P", 0.875, 0.875, 0.3148], ["In", 0.0, 0.0, 0.2699], ["In", 0.25, 0.25, 0.2699], ["In", 0.0, 0.5, 0.2699], ["In", 0.25, 0.75, 0.2699], ["In", 0.5, 0.0, 0.2699], ["In", 0.75, 0.25, 0.2699], ["In", 0.5, 0.5, 0.2699], ["In", 0.75, 0.75, 0.2699], ["P", 0.125, 0.375, 0.2249], ["P", 0.375, 0.125, 0.2249], ["P", 0.125, 0.875, 0.2249], ["P", 0.375, 0.625, 0.2249], ["P", 0.625, 0.375, 0.2249], ["P", 0.875, 0.125, 0.2249], ["P", 0.625, 0.875, 0.2249], ["P", 0.875, 0.625, 0.2249], ["In", 0.0, 0.25, 0.1799], ["In", 0.25, 0.0, 0.1799], ["In", 0.0, 0.75, 0.1799], ["In", 0.25, 0.5, 0.1799], ["In", 0.5, 0.25, 0.1799], ["In", 0.75, 0.0, 0.1799], ["In", 0.5, 0.75, 0.1799], ["In", 0.75, 0.5, 0.1799], ["P", 0.125, 0.125, 0.1349], ["P", 0.375, 0.375, 0.1349], ["P", 0.125, 0.625, 0.1349], ["P", 0.375, 0.875, 0.1349], ["P", 0.625, 0.125, 0.1349], ["P", 0.875, 0.375, 0.1349], ["P", 0.625, 0.625, 0.1349], ["P", 0.875, 0.875, 0.1349], ["In", 0.0043, 0.9937, 0.0887], ["In", 0.2495, 0.2496, 0.0894], ["In", 0.0086, 0.4952, 0.0893], ["In", 0.254, 0.7426, 0.0881], ["In", 0.5069, 0.9961, 0.0917], ["In", 0.7521, 0.2481, 0.0903], ["In", 0.5, 0.5015, 0.0895], ["In", 0.7515, 0.7512, 0.0907], ["P", 0.1363, 0.3771, 0.0417], ["P", 0.3874, 0.1275, 0.0488], ["P", 0.1263, 0.8643, 0.0411], ["P", 0.3843, 0.626, 0.0416], ["P", 0.6344, 0.3822, 0.0464], ["P", 0.8717, 0.1161, 0.0466], ["P", 0.6367, 0.8826, 0.0462], ["P", 0.8826, 0.6287, 0.0464], ["In", 0.998, 0.2444, 0.0067], ["In", 0.2799, 0.9835, 0.0086], ["In", 0.0145, 0.7231, 0.9959], ["In", 0.2774, 0.4871, 0.994], ["In", 0.5091, 0.253, 0.0041], ["In", 0.7376, 0.0182, 0.9959], ["In", 0.5258, 0.7503, 0.0005], ["In", 0.7821, 0.4883, 0.0035], ["N", 0.3929, 0.1635, 0.6425], ["O", 0.1738, 0.7475, 0.9117], ["O", 0.6243, 0.1738, 0.5903], ["N", 0.4377, 0.5119, 0.6453], ["O", 0.8521, 0.8737, 0.4744], ["O", 0.3294, 0.9437, 0.7323], ["Ta", 0.1719, 0.6814, 0.6185], ["N", 0.2829, 0.6856, 0.5074], ["O", 0.0901, 0.921, 0.7208], ["N", 0.6775, 0.2611, 0.5168], ["O", 0.7195, 0.0163, 0.5324], ["Al", 0.8008, 0.3409, 0.9324], ["Al", 0.0722, 0.3998, 0.5491], ["O", 0.0519, 0.7614, 0.5204], ["O", 0.7617, 0.818, 0.5566], ["Al", 0.7424, 0.149, 0.8307], ["Ta", 0.8402, 0.2765, 0.7431], ["Al", 0.2597, 0.9283, 0.6082], ["Ta", 0.157, 0.3596, 0.8103], ["Al", 0.3112, 0.9963, 0.5289], ["Ta", 0.0135, 0.8007, 0.7959], ["O", 0.9448, 0.0486, 0.5055], ["Al", 0.0685, 0.87, 0.557], ["Ta", 0.9109, 0.0763, 0.9151], ["O", 0.9916, 0.5017, 0.5185], ["Ta", 0.3073, 0.5344, 0.6766], ["O", 0.4402, 0.5474, 0.5558], ["Al", 0.5307, 0.4799, 0.8457], ["N", 0.9637, 0.6858, 0.7574], ["Al", 0.1547, 0.6057, 0.9262], ["Al", 0.9814, 0.0193, 0.7335], ["O", 0.1869, 0.3228, 0.7545], ["O", 0.017, 0.4241, 0.826], ["O", 0.4418, 0.1156, 0.7228], ["O", 0.2464, 0.2636, 0.9258], ["O", 0.2638, 0.5052, 0.9246], ["O", 0.4151, 0.8809, 0.9787], ["Al", 0.3411, 0.0647, 0.6867], ["O", 0.7993, 0.7866, 0.6404], ["O", 0.908, 0.7118, 0.9408], ["Ta", 0.7329, 0.9373, 0.6826], ["N", 0.8159, 0.2692, 0.6078], ["N", 0.1342, 0.8376, 0.6066], ["O", 0.9636, 0.981, 0.7854], ["O", 0.5347, 0.0443, 0.9134], ["O", 0.1508, 0.9628, 0.5255], ["O", 0.843, 0.4202, 0.4671], ["Ta", 0.819, 0.4104, 0.8306], ["Ta", 0.8332, 0.6002, 0.7489], ["O", 0.069, 0.2641, 0.5284], ["O", 0.0827, 0.6948, 0.8337], ["N", 0.3651, 0.3139, 0.5808], ["O", 0.2044, 0.1345, 0.6946], ["Al", 0.7936, 0.8081, 0.9328], ["O", 0.2664, 0.7118, 0.6764], ["O", 0.8662, 0.3452, 0.9816], ["O", 0.7303, 0.7402, 0.8873], ["N", 0.7687, 0.0079, 0.6283], ["N", 0.7166, 0.6767, 0.7845], ["Al", 0.8199, 0.8822, 0.6003], ["O", 0.0065, 0.1897, 0.9444], ["N", 0.6624, 0.0789, 0.6912], ["O", 0.4522, 0.5143, 0.8022], ["O", 0.7649, 0.6372, 0.6992], ["O", 0.0886, 0.6174, 0.5775], ["O", 0.3254, 0.9241, 0.8772], ["O", 0.8126, 0.2768, 0.6841], ["O", 0.8635, 0.9531, 0.7117], ["O", 0.294, 0.0287, 0.9448], ["Al", 0.3494, 0.4233, 0.5403], ["O", 0.651, 0.1906, 0.8671], ["Ta", 0.4229, 0.321, 0.6355], ["Al", 0.603, 0.6935, 0.9162], ["O", 0.8337, 0.2539, 0.8069], ["Ta", 0.714, 0.1609, 0.6395], ["Al", 0.5281, 0.5356, 0.6008], ["O", 0.0948, 0.1322, 0.4527], ["O", 0.8449, 0.5161, 0.6397], ["O", 0.3482, 0.8723, 0.5651], ["N", 0.1321, 0.9099, 0.8242], ["O", 0.4479, 0.0801, 0.548], ["O", 0.7822, 0.4575, 0.5541], ["Ta", 0.6021, 0.1149, 0.5282], ["Ta", 0.1258, 0.6228, 0.516], ["O", 0.6916, 0.2283, 0.7525], ["O", 0.2092, 0.5149, 0.7997], ["N", 0.8393, 0.954, 0.9439], ["O", 0.017, 0.3874, 0.598], ["Al", 0.763, 0.6422, 0.6443], ["N", 0.3869, 0.3753, 0.4883], ["O", 0.5796, 0.3972, 0.5966], ["O", 0.6272, 0.8255, 0.7051], ["Al", 0.0188, 0.5653, 0.8458], ["N", 0.8891, 0.0637, 0.8558], ["Ta", 0.3165, 0.6372, 0.7892], ["Ta", 0.5334, 0.4519, 0.9342], ["Ta", 0.0576, 0.0541, 0.8383], ["O", 0.6203, 0.1406, 0.9747], ["N", 0.8515, 0.436, 0.7615], ["N", 0.8617, 0.5735, 0.8505], ["Al", 0.8863, 0.5861, 0.9098], ["N", 0.0834, 0.0451, 0.8961], ["Al", 0.8416, 0.509, 0.51], ["Ta", 0.5977, 0.7068, 0.7441], ["O", 0.79, 0.5042, 0.938], ["O", 0.5689, 0.5709, 0.8857], ["O", 0.1484, 0.1202, 0.995], ["N", 0.8784, 0.8167, 0.8261], ["N", 0.32, 0.7048, 0.8396], ["Al", 0.8365, 0.9596, 0.8157], ["O", 0.5438, 0.7376, 0.5321], ["O", 0.6641, 0.4279, 0.8295], ["O", 0.1121, 0.1938, 0.8192], ["Ta", 0.221, 0.8115, 0.8621], ["O", 0.5842, 0.2762, 0.6635], ["Al", 0.363, 0.1567, 0.5861], ["Ta", 0.5627, 0.2081, 0.7163], ["Ta", 0.1686, 0.2835, 0.7], ["Ta", 0.4298, 0.9327, 0.9216], ["O", 0.2959, 0.9387, 0.6593], ["Al", 0.8437, 0.937, 0.5234], ["O", 0.3594, 0.9152, 0.4828], ["O", 0.6435, 0.3343, 0.9344], ["O", 0.8512, 0.3548, 0.8818], ["N", 0.2878, 0.3629, 0.6737], ["O", 0.9626, 0.1684, 0.7369], ["O", 0.0351, 0.5527, 0.8998], ["O", 0.7928, 0.1816, 0.9277], ["O", 0.4973, 0.7962, 0.9085], ["Ta", 0.9132, 0.3744, 0.6391], ["O", 0.5702, 0.0986, 0.4735], ["O", 0.9342, 0.9235, 0.5688], ["Ta", 0.2306, 0.8473, 0.712], ["O", 0.2546, 0.0582, 0.5823], ["O", 0.7184, 0.0291, 0.8015], ["O", 0.6522, 0.63, 0.6009], ["O", 0.5752, 0.5608, 0.726], ["O", 0.6704, 0.7727, 0.9594], ["Ta", 0.1697, 0.1329, 0.9382], ["Al", 0.636, 0.1632, 0.9188], ["O", 0.2028, 0.4685, 0.5377], ["Al", 0.6796, 0.6995, 0.5495], ["O", 0.1562, 0.5474, 0.6531], ["O", 0.1326, 0.6047, 0.9788], ["O", 0.2239, 0.7402, 0.7577], ["O", 0.5543, 0.5968, 0.96], ["O", 0.7538, 0.6335, 0.5063], ["Al", 0.4766, 0.4742, 0.7508], ["Al", 0.3083, 0.3792, 0.9009], ["O", 0.0283, 0.3368, 0.6794], ["O", 0.4524, 0.3988, 0.8841], ["O", 0.3483, 0.5366, 0.7328], ["O", 0.2556, 0.3508, 0.8522], ["Al", 0.7806, 0.7022, 0.8371], ["O", 0.2638, 0.1331, 0.5059], ["O", 0.3191, 0.6765, 0.5981], ["Ta", 0.0947, 0.1189, 0.5077], ["N", 0.4237, 0.3879, 0.9694], ["Ta", 0.7036, 0.3302, 0.5694], ["Ta", 0.391, 0.7189, 0.5475], ["O", 0.4601, 0.7244, 0.7685], ["O", 0.1071, 0.6052, 0.4601], ["O", 0.4935, 0.3355, 0.7404]]}, "definitions": "The barrier for holes is the channel's valence edge less the insulator's, and that for electrons is the insulator's conduction edge less the channel's. By our own rule, the glass's valence edge passes over one filled level for every 20 anions, which in oxides usually puts it 0.2 to 0.7 eV under the highest, and with nitrogen can put it further. Its conduction edge passes over up to as many empty levels that are spread over fewer than ten atoms.", "run_times": ["r²SCAN and HSE06 on the channel's crystal in our DFT code (8 atoms): 28 s on 16 vCPUs (AMD EPYC).", "melt, quench and vibrations of the glass with PET-MAD, 6 runs (107 atoms): 2,196 to 2,547 s each on 4 vCPUs (AMD EPYC).", "r²SCAN relaxation of the glass in our DFT code, 6 runs (107 atoms): 166 to 390 s each on 16 vCPUs (AMD EPYC, Intel Xeon).", "levels of the glass in our DFT code, once with HSE06 and twice with dielectric-dependent PBE0, 6 runs (107 atoms): 155 to 775 s each on 16 vCPUs (AMD EPYC, Intel Xeon).", "melt and quench of the insulator on the channel with PET-MAD, 10 runs (251 atoms): 882 to 6,106 s each on 16 vCPUs (AMD EPYC, Intel Xeon).", "r²SCAN relaxation of the stack in our DFT code, 10 runs (251 atoms): 221 to 434 s each on 16 vCPUs (AMD EPYC)."]}